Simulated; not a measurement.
{"formula": "Ba3InTi2O9", "space_group": "P-3m1", "property": "magnetic ground state among collinear orders", "method": {"name": "r²SCAN", "program": "dft", "known_error": "On oxides and halides that come out as metals without a U in our tests, it told rightly whether a magnet has a net moment or is an antiferromagnet in 25 of 44, and gave moments to 32 of 38 that have no magnetic order. Its competing phases and elements may have used any of our builds. Put on one zero, their energies agreed within 0.13 meV per atom in nine of ten, but about one magnetic run in fifty ended in another state."}, "notes": ["The moments are spins alone, and a site's is that within a sphere whose radius is about 0.4 of its atom's shortest bond.", "A label such as O1 counts that element's sites, in the structure's order.", "r²SCAN can give a metal moments that are too large, or that the real one lacks, and can choose the wrong order."], "caution": "Some of these results are doubtful; see the notes after them.", "structure": {"cell": {"a": 5.768, "c": 7.094}, "sites": [["Ba", "1a", 0, 0, 0], ["Ba", "2d", "1/3", "2/3", 0.328], ["In", "1b", 0, 0, 0.5], ["Ti", "2d", "1/3", "2/3", 0.8251], ["O", "3e", 0.5, 0, 0], ["O", "6i", 0.1742, 0.8258, 0.6789]], "relaxed_in": "r²SCAN", "starting_structure": "a calculated one from the Alexandria database"}, "values": {"magnetic_order": "ferromagnetic", "kind_of_order_is_decided_in_this_method": false, "net_moment_μB_per_formula_unit": 1.0, "magnetisation_T": 0.057, "site_moments_μB": {"O1": 0.24, "O2": 0.06}, "spin_polarisation_at_fermi_level_percent": -98, "whole_band_gap_of_the_insulating_spin_eV": 3.52, "list_of_orders": [{"order": "parallel spins", "energy_meV_per_magnetic_atom": 0}, {"order": "spins opposed in all of the O1–O1 pairs at 7.09 Å", "energy_meV_per_magnetic_atom": 4.3}, {"order": "no moments", "energy_meV_per_magnetic_atom": 22}]}, "ground_state": {"method": "r²SCAN", "program": "dft", "energy_above_hull_meV_per_atom": 28}, "notes_on_the_results": {"notes": ["By their coarse meshes of k-points, the list's energies can be several meV off.", "The polarisation is averaged over about 0.1 eV, and is negative since it favours the minority spin.", "The magnetic order is undecided, since the lowest states are too close to rank with confidence. One of them has opposed spins and no net moment, and the values are for another.", "This is the lowest state found from nine collinear starts. The list's distances and energies, per magnetic atom, are from rougher runs with fewer k-points, on the structure relaxed from parallel spins. With the full k-points, and relaxed only where that promised a gain, the best other state lies 1.0 meV per magnetic atom higher. The atoms that count as magnetic here are 1/3 of the O.", "The ground state's Fermi level lies about 0.3 eV below a gap of about 3.1 eV, with 1 hole between them for every 15 atoms. It is a half-metal, with its gap in the majority spin. The crystal's carriers and moments are those of holes in its anions' p bands. A functional without exact exchange spreads such holes too far, and so can a hybrid on the same symmetric structure. A real crystal would probably trap them, on single anions or in bonds between two, and not be a magnetic metal."]}}